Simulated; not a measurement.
{"series": "Atoms on a site of N, beside a vacancy on a site of N, in monolayer h-BN", "what_changes": "what is put in", "about": "These values are gathered from the members' own records, and the series may have further members that aren't given here. A pair of members is compared in the methods that have both. The methods disagree on it if two put it in opposite orders, each by more than any stated margin, and it's otherwise too close to tell if one is within that margin. Signs are counted likewise. A percentage is null where the mean size is within the margin. Agreement between methods doesn't show that they're right.", "quantities": [{"quantity": "the neutral defect's formation energy, with every element from its own phase, in eV", "methods_and_checks": ["Plane-wave DFT, of single defects or pairs in free-standing monolayers, in cells of 72 to 252 sites at Γ, with no spin–orbit coupling. Each charge's lowest shape and spin was searched for, and charged cells are corrected to a lone defect. HSE06, r²SCAN+rVV10 and rev-vdW-DF2 are relaxed on their own lattices. The screened hybrid, whose exact exchange follows the sheet's screening, is a single point on HSE06's structure. X_Y is X on a site of Y, v a vacancy, ad an adatom and i an interstitial. The levels missed their lab check, by about 15% of the gap against 12 that were measured on substrates, and ordered those no better than chance. HSE06's type of doping was right in 24 of 26 cases. No formation energy was checked against a measurement."], "members": [{"member": "v_N–v_N", "note": "The defect bends or strains the whole cell, so its energies depend on the cell's size, and a substrate would change them.", "HSE06": 12.36, "r²SCAN+rVV10": 12.61, "rev-vdW-DF2": 12.01}, {"member": "H_N–v_N", "HSE06": 12.07, "r²SCAN+rVV10": 12.15, "rev-vdW-DF2": 11.72}, {"member": "B_N–v_N", "note": "The defect bends or strains the whole cell, so its energies depend on the cell's size, and a substrate would change them.", "HSE06": 13.06, "r²SCAN+rVV10": 13.12, "rev-vdW-DF2": 12.65}, {"member": "C_N–v_N", "HSE06": 10.09, "r²SCAN+rVV10": 10.21, "rev-vdW-DF2": 9.78}, {"member": "O_N–v_N", "note": "The defect bends or strains the whole cell, so its energies depend on the cell's size, and a substrate would change them.", "HSE06": 6.39, "r²SCAN+rVV10": 6.5, "rev-vdW-DF2": 6.12}, {"member": "F_N–v_N", "HSE06": 8.41, "r²SCAN+rVV10": 8.39, "rev-vdW-DF2": 8.1}, {"member": "Si_N–v_N", "note": "At the charge 0 the same atoms were 0.5 eV lower as another defect, in HSE06, which isn't counted. The defect bends or strains the whole cell, so its energies depend on the cell's size, and a substrate would change them.", "HSE06": 13.15, "r²SCAN+rVV10": 13.26, "rev-vdW-DF2": 12.65}, {"member": "P_N–v_N", "note": "The defect bends or strains the whole cell, so its energies depend on the cell's size, and a substrate would change them.", "HSE06": 10.79, "r²SCAN+rVV10": 10.91, "rev-vdW-DF2": 10.57}, {"member": "S_N–v_N", "note": "The defect bends or strains the whole cell, so its energies depend on the cell's size, and a substrate would change them.", "HSE06": 9.92, "r²SCAN+rVV10": 10.12, "rev-vdW-DF2": 9.69}, {"member": "Cl_N–v_N", "HSE06": 10.59, "r²SCAN+rVV10": 10.51, "rev-vdW-DF2": 10.15}, {"member": "As_N–v_N", "note": "The defect bends or strains the whole cell, so its energies depend on the cell's size, and a substrate would change them.", "HSE06": 11.44, "r²SCAN+rVV10": 11.58, "rev-vdW-DF2": 11.27}, {"member": "Se_N–v_N", "note": "The defect bends or strains the whole cell, so its energies depend on the cell's size, and a substrate would change them.", "HSE06": 10.55, "r²SCAN+rVV10": 10.81, "rev-vdW-DF2": 10.4}, {"member": "Br_N–v_N", "HSE06": 11.05, "r²SCAN+rVV10": 11.22, "rev-vdW-DF2": 10.84}], "agreement": {"margin": 0.1, "all methods": {"on_each_member's_sign": {"agree": 13, "disagree": 0}, "on_each_pair's_order": {"agree": 74, "disagree": 0, "too_close_to_tell": 4}}, "r²SCAN+rVV10 against HSE06": {"on_each_member's_sign": {"agree": 13, "disagree": 0}, "on_each_pair's_order": {"agree": 74, "disagree": 0, "too_close_to_tell": 4}, "mean_difference": 0.117, "mean_absolute_difference_as_percent_of_the_mean_size": 1.2, "mean_absolute_difference_in_changes_between_members_as_percent_of_their_mean_size": 5.2}, "rev-vdW-DF2 against HSE06": {"on_each_member's_sign": {"agree": 13, "disagree": 0}, "on_each_pair's_order": {"agree": 75, "disagree": 0, "too_close_to_tell": 3}, "mean_difference": -0.302, "mean_absolute_difference_as_percent_of_the_mean_size": 2.8, "mean_absolute_difference_in_changes_between_members_as_percent_of_their_mean_size": 6.0}}}, {"quantity": "the (+1/0) level, in eV above the middle of each method's own gap", "methods_and_checks": ["Plane-wave DFT, of single defects or pairs in free-standing monolayers, in cells of 72 to 252 sites at Γ, with no spin–orbit coupling. Each charge's lowest shape and spin was searched for, and charged cells are corrected to a lone defect. HSE06, r²SCAN+rVV10 and rev-vdW-DF2 are relaxed on their own lattices. The screened hybrid, whose exact exchange follows the sheet's screening, is a single point on HSE06's structure. X_Y is X on a site of Y, v a vacancy, ad an adatom and i an interstitial. The levels missed their lab check, by about 15% of the gap against 12 that were measured on substrates, and ordered those no better than chance. HSE06's type of doping was right in 24 of 26 cases. No formation energy was checked against a measurement."], "members": [{"member": "v_N–v_N", "note": "HSE06's gap is 5.67 eV.", "HSE06": -2.13, "screened hybrid": -1.86, "r²SCAN+rVV10": -2.25, "rev-vdW-DF2": -2.13}, {"member": "H_N–v_N", "note": "HSE06's gap is 5.67 eV.", "HSE06": -1.29, "screened hybrid": -1.16, "r²SCAN+rVV10": -1.65, "rev-vdW-DF2": -1.35}, {"member": "B_N–v_N", "note": "HSE06's gap is 5.67 eV.", "HSE06": -1.62, "screened hybrid": -1.5, "r²SCAN+rVV10": -1.99, "rev-vdW-DF2": -1.63}, {"member": "C_N–v_N", "note": "HSE06's gap is 5.67 eV.", "HSE06": -2.26, "screened hybrid": -2.07, "r²SCAN+rVV10": -2.48, "rev-vdW-DF2": -2.28}, {"member": "O_N–v_N", "note": "HSE06's gap is 5.67 eV.", "HSE06": -1.75, "screened hybrid": -1.5, "r²SCAN+rVV10": -1.85, "rev-vdW-DF2": -1.76}, {"member": "F_N–v_N", "note": "HSE06's gap is 5.67 eV.", "HSE06": -0.96, "screened hybrid": -0.74, "r²SCAN+rVV10": -1.31, "rev-vdW-DF2": -1.11}, {"member": "Si_N–v_N", "note": "HSE06's gap is 5.67 eV. At the charge 0 the same atoms were 0.5 eV lower as another defect, in HSE06, which isn't counted.", "HSE06": -2.11, "screened hybrid": -1.86, "r²SCAN+rVV10": -2.37, "rev-vdW-DF2": -2.21}, {"member": "P_N–v_N", "note": "HSE06's gap is 5.67 eV.", "HSE06": -1.11, "screened hybrid": -0.97, "r²SCAN+rVV10": -1.44, "rev-vdW-DF2": -1.17}, {"member": "S_N–v_N", "note": "HSE06's gap is 5.67 eV.", "HSE06": -1.35, "screened hybrid": -1.05, "r²SCAN+rVV10": -1.54, "rev-vdW-DF2": -1.46}, {"member": "Cl_N–v_N", "note": "HSE06's gap is 5.67 eV.", "HSE06": -1.53, "screened hybrid": -1.39, "r²SCAN+rVV10": -1.8, "rev-vdW-DF2": -1.54}, {"member": "As_N–v_N", "note": "HSE06's gap is 5.67 eV.", "HSE06": -1.19, "screened hybrid": -1.04, "r²SCAN+rVV10": -1.51, "rev-vdW-DF2": -1.24}, {"member": "Se_N–v_N", "note": "HSE06's gap is 5.67 eV.", "HSE06": -1.44, "screened hybrid": -1.16, "r²SCAN+rVV10": -1.63, "rev-vdW-DF2": -1.56}, {"member": "Br_N–v_N", "note": "HSE06's gap is 5.67 eV.", "HSE06": -1.63, "screened hybrid": -1.5, "r²SCAN+rVV10": -1.91, "rev-vdW-DF2": -1.64}], "agreement": {"margin": 0.1, "all methods": {"on_each_member's_sign": {"agree": 13, "disagree": 0}, "on_each_pair's_order": {"agree": 58, "disagree": 2, "too_close_to_tell": 18}}, "screened hybrid against HSE06": {"on_each_member's_sign": {"agree": 13, "disagree": 0}, "on_each_pair's_order": {"agree": 64, "disagree": 0, "too_close_to_tell": 14}, "mean_difference": 0.198, "mean_absolute_difference_as_percent_of_the_mean_size": 12.6, "mean_absolute_difference_in_changes_between_members_as_percent_of_their_mean_size": 16.1}, "r²SCAN+rVV10 against HSE06": {"on_each_member's_sign": {"agree": 13, "disagree": 0}, "on_each_pair's_order": {"agree": 63, "disagree": 1, "too_close_to_tell": 14}, "mean_difference": -0.258, "mean_absolute_difference_as_percent_of_the_mean_size": 16.5, "mean_absolute_difference_in_changes_between_members_as_percent_of_their_mean_size": 21.9}, "rev-vdW-DF2 against HSE06": {"on_each_member's_sign": {"agree": 13, "disagree": 0}, "on_each_pair's_order": {"agree": 64, "disagree": 0, "too_close_to_tell": 14}, "mean_difference": -0.0546, "mean_absolute_difference_as_percent_of_the_mean_size": 3.5, "mean_absolute_difference_in_changes_between_members_as_percent_of_their_mean_size": 12.1}}}, {"quantity": "the (0/-1) level, in eV above the middle of each method's own gap", "methods_and_checks": ["Plane-wave DFT, of single defects or pairs in free-standing monolayers, in cells of 72 to 252 sites at Γ, with no spin–orbit coupling. Each charge's lowest shape and spin was searched for, and charged cells are corrected to a lone defect. HSE06, r²SCAN+rVV10 and rev-vdW-DF2 are relaxed on their own lattices. The screened hybrid, whose exact exchange follows the sheet's screening, is a single point on HSE06's structure. X_Y is X on a site of Y, v a vacancy, ad an adatom and i an interstitial. The levels missed their lab check, by about 15% of the gap against 12 that were measured on substrates, and ordered those no better than chance. HSE06's type of doping was right in 24 of 26 cases. No formation energy was checked against a measurement."], "members": [{"member": "v_N–v_N", "note": "HSE06's gap is 5.67 eV.", "HSE06": 1.65, "screened hybrid": 1.8, "r²SCAN+rVV10": 1.23, "rev-vdW-DF2": 1.43}, {"member": "H_N–v_N", "note": "HSE06's gap is 5.67 eV.", "HSE06": 0.87, "screened hybrid": 1.13, "r²SCAN+rVV10": 0.65, "rev-vdW-DF2": 0.69}, {"member": "B_N–v_N", "note": "HSE06's gap is 5.67 eV.", "HSE06": 1.19, "screened hybrid": 1.47, "r²SCAN+rVV10": 0.89, "rev-vdW-DF2": 0.93}, {"member": "C_N–v_N", "note": "HSE06's gap is 5.67 eV.", "HSE06": 1.99, "screened hybrid": 2.18, "r²SCAN+rVV10": 1.59, "rev-vdW-DF2": 1.77}, {"member": "O_N–v_N", "note": "HSE06's gap is 5.67 eV.", "HSE06": 1.62, "screened hybrid": 1.77, "r²SCAN+rVV10": 1.18, "rev-vdW-DF2": 1.39}, {"member": "F_N–v_N", "note": "HSE06's gap is 5.67 eV.", "HSE06": 1.22, "screened hybrid": 1.5, "r²SCAN+rVV10": 1.0, "rev-vdW-DF2": 1.01}, {"member": "Si_N–v_N", "note": "HSE06's gap is 5.67 eV. At the charge 0 the same atoms were 0.5 eV lower as another defect, in HSE06, which isn't counted. At the charge -1 the same atoms were 0.8 eV lower as another defect, in r²SCAN+rVV10's rough search, which isn't counted.", "HSE06": 1.32, "screened hybrid": 1.54, "r²SCAN+rVV10": 0.98, "rev-vdW-DF2": 1.1}, {"member": "P_N–v_N", "note": "HSE06's gap is 5.67 eV.", "HSE06": 1.12, "screened hybrid": 1.45, "r²SCAN+rVV10": 0.88, "rev-vdW-DF2": 0.89}, {"member": "S_N–v_N", "note": "HSE06's gap is 5.67 eV.", "HSE06": 1.86, "screened hybrid": 1.98, "r²SCAN+rVV10": 1.48, "rev-vdW-DF2": 1.67}, {"member": "Cl_N–v_N", "note": "HSE06's gap is 5.67 eV.", "HSE06": 0.77, "screened hybrid": 1.03, "r²SCAN+rVV10": 0.56, "rev-vdW-DF2": 0.62}, {"member": "As_N–v_N", "note": "HSE06's gap is 5.67 eV.", "HSE06": 1.01, "screened hybrid": 1.33, "r²SCAN+rVV10": 0.77, "rev-vdW-DF2": 0.78}, {"member": "Se_N–v_N", "note": "HSE06's gap is 5.67 eV.", "HSE06": 1.91, "screened hybrid": 2.03, "r²SCAN+rVV10": 1.51, "rev-vdW-DF2": 1.71}, {"member": "Br_N–v_N", "note": "HSE06's gap is 5.67 eV.", "HSE06": 0.64, "screened hybrid": 0.89, "r²SCAN+rVV10": 0.44, "rev-vdW-DF2": 0.51}], "agreement": {"margin": 0.1, "all methods": {"on_each_member's_sign": {"agree": 13, "disagree": 0}, "on_each_pair's_order": {"agree": 66, "disagree": 0, "too_close_to_tell": 12}}, "screened hybrid against HSE06": {"on_each_member's_sign": {"agree": 13, "disagree": 0}, "on_each_pair's_order": {"agree": 68, "disagree": 0, "too_close_to_tell": 10}, "mean_difference": 0.225, "mean_absolute_difference_as_percent_of_the_mean_size": 17.1, "mean_absolute_difference_in_changes_between_members_as_percent_of_their_mean_size": 16.1}, "r²SCAN+rVV10 against HSE06": {"on_each_member's_sign": {"agree": 13, "disagree": 0}, "on_each_pair's_order": {"agree": 68, "disagree": 0, "too_close_to_tell": 10}, "mean_difference": -0.308, "mean_absolute_difference_as_percent_of_the_mean_size": 23.4, "mean_absolute_difference_in_changes_between_members_as_percent_of_their_mean_size": 19.8}, "rev-vdW-DF2 against HSE06": {"on_each_member's_sign": {"agree": 13, "disagree": 0}, "on_each_pair's_order": {"agree": 68, "disagree": 0, "too_close_to_tell": 10}, "mean_difference": -0.205, "mean_absolute_difference_as_percent_of_the_mean_size": 15.6, "mean_absolute_difference_in_changes_between_members_as_percent_of_their_mean_size": 7.4}}}]}